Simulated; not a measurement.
{"formula": "Ag3In(PO4)2", "space_group": "C2/m", "property": "vacancy", "of": {"defect": "In vacancy", "charge": 0}, "method": {"name": "r²SCAN supercell, relaxed in a fixed cell", "program": "dft", "known_error": "In 25 pure metals the vacancy's energy was 0.3 eV from the measured one on average and up to 1.1 eV off, and five vacancies other than O's in compounds with a gap were 0.2 to 1.1 eV too low; no alloy or metallic compound was checked, and of magnetic compounds only two oxides, whose O vacancies were 0.3 and 0.9 eV too high."}, "notes": ["Only the neutral defect was calculated, though in a crystal with a gap a charged one may cost less.", "The remaining notes are on the crystal's structure and ground state.", "r²SCAN puts Cu's and Ag's filled d levels too high, so such a compound's gap is typically 0.8 to 1.5 eV too narrow, and can close."], "caution": "Some of these results are doubtful; see the notes after them.", "values": {"formation_energy_with_its_atom_put_in_its_element_eV": null, "element_as": null, "change_of_net_moment_muB": null}, "structure": {"cell": {"a": 8.731, "b": 5.52, "c": 7.36, "beta": 94.56}, "sites": [["Ag", "2a", 0, 0, 0], ["Ag", "4i", 0.338, 0, 0.83], ["In", "2c", 0, 0, 0.5], ["P", "4i", 0.3385, 0, 0.2926], ["O", "4i", 0.2383, 0, 0.4528], ["O", "4i", 0.2415, 0, 0.1089], ["O", "8j", 0.0545, 0.274, 0.7032]], "relaxed_in": "r²SCAN", "starting_structure": "a calculated one from the Materials Project"}, "ground_state": {"method": "r²SCAN", "program": "dft", "energy_above_hull_meV_per_atom": 5, "magnetic_order": "none"}, "notes_on_the_results": {"notes": ["Those differ slightly, which adds to the error of any difference between the runs, and can by itself fail a check.", "Its energy isn't settled. Of the 71 atoms over 5.1 Å away, it moves 2 by more than the 0.5 Å that is allowed. The largest such move is O's 0.54 Å, so the supercell may be too small for it, or the crystal unstable. The crystal itself has a lower form, into which the defect lets it relax. With the atom put back, the supercell of 112 atoms relaxes to 3 meV per atom under the crystal, or 0.37 eV in all. There Ag has moved furthest, by 0.40 Å, and to within 0.1 Å the space group is Pc. In a supercell of 112 atoms that repeats every 11.0 Å, the calculation gave 7.69 eV for the vacancy, against tetragonal In (space group I4/mmm). The vacancy is set against the supercell relaxed without it, which lies 0.37 eV under the undistorted crystal. The cell's net moment changed by 1.00 μB. A lone vacancy's energy in this crystal may be very different, so nothing here counts as a value. A learned potential (PET-OMat) finds the crystal itself ready to distort, as DFT does, so DFT started from the undistorted crystal. There was no general search for other minima, and one may be lower. Six further starting structures for DFT had a new bond between two of the vacancy's anions, or one anion moved into the empty site. One of the second kind gave the lowest form. Its lead over the other forms may include the crystal's own gain."]}, "run_times": {"this_property": ["The learned potential PET-OMat, relaxations of a supercell with a vacancy (111 atoms, 1 defect position): 6.8 min on 16 vCPUs (AMD EPYC).", "r²SCAN relaxation in a fixed cell, 15 runs (4 k-points): from 25 s (111 atoms, 10 steps) to 3.9 min (111 atoms, spin-polarised, 7 steps) on 16 vCPUs, summing to 28 min.", "r²SCAN single point, 27 runs: from 26 s (111 atoms, 4 k-points, spin-polarised) to 2.8 min (111 atoms, 16 k-points, spin-polarised) on 16 vCPUs, summing to 36 min.", "r²SCAN single point, 2 runs (14 atoms): 4 s (32 k-points) and 11 s (128 k-points) on 4 vCPUs (AMD EPYC 9R45).", "r²SCAN single point, 2 runs (111 atoms, 4 k-points, spin-polarised): 1.7 to 2.8 min each on 16 vCPUs.", "Together these used 20 vCPU-hours.", "Its runs, timed or not, include those on the perfect crystal, but not any shared ones behind its element's energy."]}}